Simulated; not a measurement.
{"formula": "GdRh", "space_group": "Pm-3m", "property": "sound speeds, the Debye temperature, and rough estimates of the thermal conductivity", "method": {"name": "Christoffel's equation for sound, starting from the crystal as relaxed in AM05", "program": "VASP 6.6.1", "run_in": "AM05", "by_quantity": ["Debye temperature, longitudinal speed of sound, transverse speed of sound: AM05, from the elastic constants"], "in_general": "The elastic constants, from strained cells in the ground state's own method, give the speeds and the Debye temperature. Cahill's model gives the conductivity of a glass, and Slack's formula a rough one for the crystal, with no scattering calculated and the anharmonicity guessed from Poisson's ratio. In our test on 51 measured crystals, with r²SCAN's elastic constants, Slack's was typically off by a factor of 2.6, either way. The ground state's own program gives the stresses. Our own scripts fit the elastic constants to them, and apply the published formulas."}, "structure": {"cell": {"a": 3.405}, "sites": [["Gd", "1a", 0, 0, 0], ["Rh", "1b", 0.5, 0.5, 0.5]], "relaxed_in": "AM05", "starting_structure": "a measured one from the Crystallography Open Database"}, "values": {"longitudinal_sound_speed_of_a_polycrystal_in_km/s": 3.72, "shear_sound_speed_of_a_polycrystal_in_km/s": 1.58, "Debye_mean_of_the_sound_speeds_in_km/s": 1.78, "highest_sound_speed_in_any_direction_in_km/s": 3.79, "lowest_sound_speed_in_any_direction_in_km/s": 1.4, "acoustic_impedance_of_a_polycrystal_in_MRayl": 40.6, "Debye_temperature_from_the_elastic_constants_in_K": 196, "least_lattice_thermal_conductivity_at_300_K_by_Cahill's_model_in_W/(m_K)": 0.5, "lattice_thermal_conductivity_at_300_K_by_Slack's_formula_in_W/(m_K)": null}, "notes_on_the_results": {"notes": ["Sound, from the elastic constants by VASP's AM05: in a polycrystal 3.72 km/s lengthwise and 1.58 in shear, from a bulk modulus of 115 GPa, a shear modulus of 27.2 GPa and a density of 10.94 g/cm³. Its acoustic impedance is 40.6 MRayl.", "The three waves' speeds in km/s are 3.62, 1.71 and 1.71 along a. Over all directions they range from 1.40 to 3.79.", "Debye temperature: 196 K, from a mean speed of 1.78 km/s, which is over the single crystal's directions and weights the slowest waves most.", "Cahill's model gives 0.50 W/(m K) at 300 K for the conductivity that its lattice would have as a glass, which is roughly the least that it could have.", "In AM05 it is a metal, whose electrons carry and scatter heat, so Slack's estimate is left out."]}, "run_times": {"this_calculation": ["The learned potential PET-OMat, finite-difference Hessian to precondition DFT's relaxation, 3 runs (2 atoms): 1 s each on 4 vCPUs (AMD EPYC), summing to 3 s.", "VASP, AM05 relaxation in a fixed cell for the elastic constants, 3 runs (2 atoms, 24×24×24 k-mesh, spin-polarised, 1 step): 1.7 to 33 min each on 16 vCPUs (AMD EPYC), summing to 58 min.", "Together these used 16 vCPU-hours."]}}